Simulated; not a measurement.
{"formula": "Sm2MgIrO6", "space_group": "P2_1/c", "property": "phonon spectrum", "method": {"name": "harmonic phonons by finite displacements in r²SCAN", "program": "Our DFT code for the forces and phonopy 4.13 for the interpolation, with our own scripts for the force constants and sums", "known_error": "In our tests of r²SCAN on magnetic insulators, mostly with a U, the highest optical frequency at Γ, without any longitudinal shift, was typically 1% from the measured one and at worst 35% (17 crystals), and the entropy, which lacks the spins' part, up to 22% too low (4)."}, "notes": ["The force constants are from frozen waves at 8 distinct wavevectors, on a superlattice that is at least 10 Å across.", "The sums over the modes are given whether or not the crystal survives to each temperature, and leave out anharmonicity, thermal expansion and the spins' part.", "The sums also lack the part of the 4f electrons that are held in the core.", "An instability between the calculated wavevectors could be missed, as could a weak one to a uniform strain.", "The Debye temperature is that of a Debye spectrum with the same mean frequency, and can lie far from the usual one, which rests on the sound waves.", "The dispersion's lines are in the reciprocal axes of the conventional cell, and run from Γ up to the wave that doubles the primitive cell. A point with * is interpolated, which is least sure for the lowest branches, and can make a real mode imaginary. Without the LO–TO splitting, its longitudinal modes may be too low at ζ = 0, and any interpolated point is less sure.", "Wavevectors q are in the reciprocal axes of the conventional cell.", "Our tests of these vibrations against measurement had no crystal with a partly filled 4f shell in the core.", "The values leave out spin–orbit coupling.", "The remaining notes are on the crystal's structure and ground state.", "Sm is calculated as trivalent, with its 4f electrons held in the core, so their moment and levels are left out. Its PAW file is pslibrary's, regenerated with an added f projector that was set by agreement with VASP.", "Sm's empty 4f level may really lie below the conduction band, and narrow the gap.", "The ground state's values with spin–orbit coupling are our DFT code's without it, plus the changes that VASP finds in r²SCAN, since our DFT code can't add it with our PAW files that hold 4f electrons in the core.", "The magnetic orders were compared without spin–orbit coupling, which is strong on Ir, and can change which is lowest.", "r²SCAN can choose the wrong magnetic order, or give one to a crystal that really has none."], "caution": "Some of these results are doubtful; see the notes after them.", "values": {"has_imaginary_modes": false, "highest_frequency_cm-1": 690, "optical_frequencies_at_gamma_cm-1": [78, 99, 102, 115, 123, 131, 133, 138, 142, 145, 148, 153, 156, 161, 171, 240, 251, 271, 272, 283, 292, 299, 308, 312, 313, 318, 334, 337, 337, 357, 357, 376, 377, 388, 394, 402, 409, 416, 422, 427, 441, 445, 468, 478, 487, 553, 560, 561, 571, 573, 574, 581, 582, 597, 618, 656, 690], "frequencies_at_zone_boundary_cm-1": {"q = (0, 0, 1/2)": [54, 54, 68, 68, 102, 102, 113, 113, 122, 122, 145, 145, 148, 148, 156, 156, 173, 173, 243, 243, 253, 253, 294, 294, 301, 301, 305, 305, 331, 331, 348, 348, 354, 354, 384, 384, 393, 393, 403, 403, 420, 420, 439, 439, 469, 469, 473, 473, 553, 553, 556, 556, 572, 572, 578, 578, 627, 627, 676, 676], "q = (1/2, 1/2, 0)": [71, 71, 86, 86, 96, 96, 100, 100, 124, 124, 131, 131, 151, 151, 162, 162, 174, 174, 205, 205, 227, 227, 279, 279, 301, 301, 320, 320, 335, 335, 342, 342, 363, 363, 387, 387, 391, 391, 414, 414, 417, 417, 434, 434, 455, 455, 489, 489, 559, 559, 573, 573, 585, 585, 588, 588, 628, 628, 662, 662], "q = (1/2, 1/2, 1/2)": [73, 73, 85, 85, 100, 100, 102, 102, 120, 120, 141, 141, 152, 152, 152, 152, 164, 164, 210, 210, 233, 233, 291, 291, 298, 298, 311, 311, 328, 328, 359, 359, 365, 365, 374, 374, 394, 394, 409, 409, 418, 418, 442, 442, 471, 471, 473, 473, 565, 565, 573, 573, 585, 585, 588, 588, 613, 613, 665, 665], "q = (1/2, 0, 1/2)": [74, 74, 85, 85, 91, 91, 112, 112, 114, 114, 139, 139, 147, 147, 159, 159, 176, 176, 213, 213, 256, 256, 280, 280, 302, 302, 310, 310, 329, 329, 344, 344, 369, 369, 383, 383, 390, 390, 398, 398, 414, 414, 445, 445, 467, 467, 479, 479, 535, 535, 572, 572, 590, 590, 604, 604, 606, 606, 672, 672], "q = (0, 1/2, 0)": [80, 80, 84, 84, 109, 109, 117, 117, 121, 121, 128, 128, 137, 137, 163, 163, 166, 166, 224, 224, 255, 255, 278, 278, 299, 299, 308, 308, 323, 323, 341, 341, 361, 361, 382, 382, 396, 396, 408, 408, 420, 420, 441, 441, 467, 467, 488, 488, 534, 534, 563, 563, 591, 591, 603, 603, 611, 611, 678, 678], "q = (0, 1/2, 1/2)": [80, 80, 84, 84, 96, 96, 102, 102, 132, 132, 132, 132, 156, 156, 166, 166, 173, 173, 212, 212, 257, 257, 270, 270, 294, 294, 308, 308, 335, 335, 346, 346, 357, 357, 383, 383, 396, 396, 404, 404, 416, 416, 440, 440, 479, 479, 481, 481, 531, 531, 544, 544, 588, 588, 604, 604, 633, 633, 678, 678], "q = (1/2, 0, 0)": [84, 87, 89, 93, 96, 99, 101, 103, 117, 118, 118, 132, 153, 157, 166, 171, 177, 182, 201, 209, 232, 279, 285, 290, 294, 297, 304, 312, 317, 317, 345, 360, 367, 370, 383, 385, 388, 389, 404, 406, 418, 420, 438, 442, 462, 467, 472, 477, 528, 538, 545, 567, 583, 591, 606, 606, 629, 631, 668, 670]}, "dispersion_cm-1": {"(ζ, 0, 0)": {"ζ = 0": [0, 0, 0, 78, 99, 102, 115, 123, 131, 133, 138, 142, 145, 148, 153, 156, 161, 171, 240, 251, 271, 272, 283, 292, 299, 308, 312, 313, 318, 334, 337, 337, 357, 357, 376, 377, 388, 394, 402, 409, 416, 422, 427, 441, 445, 468, 478, 487, 553, 560, 561, 571, 573, 574, 581, 582, 597, 618, 656, 690], "ζ = 1/4*": [57, 60, 81, 91, 97, 98, 109, 118, 119, 122, 127, 144, 146, 156, 156, 159, 169, 174, 225, 225, 248, 268, 287, 293, 301, 305, 306, 311, 331, 333, 343, 352, 356, 359, 379, 382, 387, 396, 400, 416, 418, 421, 430, 438, 449, 472, 478, 482, 540, 542, 552, 566, 580, 585, 593, 597, 615, 626, 664, 682], "ζ = 1/2": [84, 87, 89, 93, 96, 99, 101, 103, 117, 118, 118, 132, 153, 157, 166, 171, 177, 182, 201, 209, 232, 279, 285, 290, 294, 297, 304, 312, 317, 317, 345, 360, 367, 370, 383, 385, 388, 389, 404, 406, 418, 420, 438, 442, 462, 467, 472, 477, 528, 538, 545, 567, 583, 591, 606, 606, 629, 631, 668, 670]}, "(0, ζ, 0)": {"ζ = 0": [0, 0, 0, 78, 99, 102, 115, 123, 131, 133, 138, 142, 145, 148, 153, 156, 161, 171, 240, 251, 271, 272, 283, 292, 299, 308, 312, 313, 318, 334, 337, 337, 357, 357, 376, 377, 388, 394, 402, 409, 416, 422, 427, 441, 445, 468, 478, 487, 553, 560, 561, 571, 573, 574, 581, 582, 597, 618, 656, 690], "ζ = 1/4*": [46, 47, 72, 83, 101, 104, 117, 120, 126, 126, 134, 142, 142, 149, 152, 155, 164, 169, 235, 236, 259, 268, 274, 285, 301, 304, 312, 315, 320, 332, 336, 337, 357, 359, 376, 384, 391, 400, 404, 414, 420, 422, 422, 443, 446, 473, 486, 487, 540, 548, 559, 560, 579, 580, 598, 598, 608, 614, 666, 686], "ζ = 1/2": [80, 80, 84, 84, 109, 109, 117, 117, 121, 121, 128, 128, 137, 137, 163, 163, 166, 166, 224, 224, 255, 255, 278, 278, 299, 299, 308, 308, 323, 323, 341, 341, 361, 361, 382, 382, 396, 396, 408, 408, 420, 420, 441, 441, 467, 467, 488, 488, 534, 534, 563, 563, 591, 591, 603, 603, 611, 611, 678, 678]}, "(0, 0, ζ)": {"ζ = 0": [0, 0, 0, 78, 99, 102, 115, 123, 131, 133, 138, 142, 145, 148, 153, 156, 161, 171, 240, 251, 271, 272, 283, 292, 299, 308, 312, 313, 318, 334, 337, 337, 357, 357, 376, 377, 388, 394, 402, 409, 416, 422, 427, 441, 445, 468, 478, 487, 553, 560, 561, 571, 573, 574, 581, 582, 597, 618, 656, 690], "ζ = 1/4*": [28, 35, 61, 75, 92, 100, 112, 123, 127, 128, 136, 144, 148, 150, 154, 159, 164, 172, 240, 248, 257, 262, 293, 294, 298, 306, 306, 311, 324, 331, 345, 346, 352, 356, 381, 382, 389, 396, 398, 412, 418, 424, 428, 444, 446, 470, 476, 483, 553, 556, 559, 566, 572, 573, 577, 578, 613, 624, 665, 686], "ζ = 1/2": [54, 54, 68, 68, 102, 102, 113, 113, 122, 122, 145, 145, 148, 148, 156, 156, 173, 173, 243, 243, 253, 253, 294, 294, 301, 301, 305, 305, 331, 331, 348, 348, 354, 354, 384, 384, 393, 393, 403, 403, 420, 420, 439, 439, 469, 469, 473, 473, 553, 553, 556, 556, 572, 572, 578, 578, 627, 627, 676, 676]}}, "density_of_states": {"bin_width_cm-1": 40, "percent_of_modes": [0, 3, 11, 11, 5, 4, 4, 9, 8, 8, 9, 6, 2, 4, 7, 5, 3, 0]}, "mean_frequency_cm-1": 335, "mean_frequency_by_element_cm-1": {"Sm": 131, "Mg": 349, "Ir": 193, "O": 425}, "debye_temperature_of_the_mean_frequency_K": 643, "widest_gap_cm-1": 37, "branch_groups": [{"branches": 18, "range_cm-1": [0, 182], "kinetic_energy_percent": {"Sm": 62, "Ir": 27}}, {"branches": 30, "range_cm-1": [201, 491], "kinetic_energy_percent": {"O": 76, "Mg": 18}}, {"branches": 10, "range_cm-1": [528, 633], "kinetic_energy_percent": {"O": 95}}, {"branches": 2, "range_cm-1": [656, 690], "kinetic_energy_percent": {"O": 96}}], "zero_point_energy_meV_per_atom": 62.3, "vibrational_free_energy_meV_per_atom": {"50 K": 62, "100 K": 60, "200 K": 51, "298 K": 33, "600 K": -57, "1000 K": -232}, "vibrational_entropy_J_per_K_mol_atoms": {"50 K": 1.4, "100 K": 5.2, "200 K": 13.4, "298 K": 20.5, "600 K": 35.7, "1000 K": 47.9}, "isochoric_heat_capacity_J_per_K_mol_atoms": {"50 K": 3.3, "100 K": 8.1, "200 K": 15.7, "298 K": 19.6, "600 K": 23.3, "1000 K": 24.3}, "isochoric_specific_heat_at_298_K_J_per_g_K": 0.32, "mean_on_site_force_constant_N_per_m": {"Sm": 193, "Mg": 185, "Ir": 620, "O": 190}, "rms_displacement_along_one_axis_at_298_K_Å": {"Sm": 0.068, "Mg": 0.068, "Ir": 0.051, "O": 0.078}, "rms_displacement_along_one_axis_at_0_K_Å": {"Sm": 0.032, "Mg": 0.047, "Ir": 0.025, "O": 0.055}, "rms_displacement_by_axis_at_298_K_Å": {"Sm": {"a": 0.071, "b": 0.065, "c": 0.071}, "Mg": {"a": 0.07, "b": 0.069, "c": 0.068}, "Ir": {"a": 0.052, "b": 0.05, "c": 0.051}, "O": {"a": 0.078, "b": 0.076, "c": 0.078}}}, "structure": {"cell": {"a": 5.386, "b": 5.723, "c": 9.399, "beta": 125.06}, "sites": [["Sm", "4e", 0.27, 0.0689, 0.748], ["Mg", "2a", 0, 0, 0], ["Ir", "2d", 0.5, 0, 0.5], ["O", "4e", 0.1487, 0.0311, 0.2528], ["O", "4e", 0.2473, 0.7011, 0.0547], ["O", "4e", 0.3659, 0.2044, 0.053]], "relaxed_in": "r²SCAN", "starting_structure": "a calculated one from the Materials Project"}, "ground_state": {"method": "r²SCAN", "program": "our DFT code", "energy_above_hull_meV_per_atom": 0, "magnetic_order_without_4f_moments": "antiferromagnetic"}, "notes_on_the_results": {"notes": ["With so small a gap the electrons are smeared by 0.15 eV, as a metal's are, which can put some of them across it.", "The band gap in r²SCAN is too small for Born charges, so the LO–TO splitting is left out near Γ, and the top of each band of modes may be too low. So may the highest frequency, and any gap between the bands may be too wide or not be real.", "The zone's boundary is listed only where a wave doubles the cell. The softest mode there has 56% of its kinetic energy on Sm, 27% on Ir and 14% on O, and moves the atoms mostly along a.", "The forces are those of its calculated antiferromagnetic order at 0 K.", "The remaining notes are on the crystal's structure and ground state.", "The ground state's band edges weren't searched for again with spin–orbit coupling, so its gap with that may be too wide.", "Without a U, the gap in r²SCAN of a compound with moments on an open d shell can be several times too narrow.", "Spin–orbit coupling takes the ground state's largest spin moment from 0.45 to 0.28 μB, as VASP has it in r²SCAN."]}, "run_times": {"this_property": ["Our DFT code, r²SCAN single point, 145 runs (spin-polarised): from 48 s (40 atoms, 96 k-points) to 3.7 min (80 atoms, 48 k-points) on 16 vCPUs (AMD EPYC), summing to 4.9 h.", "phonopy, phonon spectrum and thermal properties from given force constants (20 atoms): 3 s on 4 vCPUs (AMD EPYC).", "phonopy, phonon density of states from given force constants (20 atoms): 2 s on 4 vCPUs (AMD EPYC).", "phonopy, phonon dispersion from given force constants (20 atoms): 1 s on 4 vCPUs (AMD EPYC).", "Together these used 78 vCPU-hours."]}}